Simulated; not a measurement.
{"material": "amorphous Ti₀.₆Ca₀.₄O₁.₆ on monolayer WSe₂", "family": "amorphous insulators on monolayer channels", "design": {"channel": "WSe2", "host": "Ti", "guest": "Ca", "share": 0.4, "nitrogen": 0}, "what": "one periodic stack of amorphous Ti₀.₆Ca₀.₄O₁.₆ and monolayer WSe₂, with two interfaces", "formula": "Ca20Ti30W12H8O84Se24", "method": "A stack is periodic, with one perfect trigonal prismatic sheet of 12 formula units between the two faces of a film of the insulator. The film was melted and quenched alone by the learned potential PET-MAD, with every mass set to 25 u, and four hydrogens on each face, which extra anions balance (two H₂O in an oxide). Restraints kept it within 21 Å, the anions apart, and each hydrogen on an anion near its face. That potential, with D3's dispersion, laid the sheet on the film and set the stack's height. Then r²SCAN+rVV10 relaxed its atoms for up to about eight steps at Γ, and r²SCAN at one other k-point lined up the sheet and the film's middle by the potentials at their atoms. The insulator's edges are medians over 6 cells of the glass alone, which PET-MAD quenched and r²SCAN relaxed. They are from PBE0 with 1/ε∞ of exact exchange, in one snapshot of PET-MAD's zero-point and 300 K vibrations. The sheet is cut from the 2H crystal, as r²SCAN+rVV10 relaxes that. Its edges are the free sheet's in HSE06, each moved as spin–orbit coupling moves r²SCAN's. The code is our DFT code, but for the crystal, the spin–orbit shifts and the glass's ε∞, which are VASP's.", "check_against_measurements": {"summary": "This method failed its check, against 20 barriers for holes by photoemission on MoS₂ and WS₂ of one or more layers. A change of insulator was 1.31 eV off (root mean square), where 0.5 was allowed and predicting no change gives 1.28. The values were 1.0 eV off, and the worst, one each of TiO₂ and ZnO, 2.5 eV. Three changes of channel on silica were 0.95 eV off, against 0.57. Six conduction edges by internal photoemission were from 0.4 eV too low to 1.4 eV too high. These figures are from before hydrogen was tethered to the anions in the melt. The channel's gap, which the barrier for electrons subtracts, is unchecked, as are the density, the permittivity and the bonds.", "properties": {}}, "caveats": ["The barriers rest on the dipoles of the film's faces, which the potential and the assumed amount of hydrogen set, and the standard errors leave that out. The potential feels no long-range field, and nothing keeps a film unpolarised. So a stack's barriers are for the film's middle, between faces whose own can differ by 2 eV. An insulator that is grown on a sheet may meet it quite differently, and its screening of the sheet's gap isn't included.", "A stack has a gap if r²SCAN gives it over 0.3 eV at its one k-point. The others are averaged in, and the mean is unsound if they are the majority.", "By our own rule, a cell is partly crystallised if its cations' strongest Bragg peak is over half a perfect crystal's. Glassy ones have 0.15 to 0.4 of it, and some lie between.", "The hybrid's gaps of these glasses can miss those of real films by about 2 eV either way. Silica's is 9.9 eV against a measured 8.9 (Afanas'ev and Stesmans, 2000).", "The quick quench leaves defects in some films, such as molecules of water, or silicon with under four anions."], "this_stack": {"electron_barrier_ev": 0.755, "hole_barrier_ev": 2.97, "r2scan_gap_at_one_k_point_ev": 1.664}, "mean_of_all_stacks": {"electron_barrier_ev": 1.178, "hole_barrier_ev": 2.547, "percent_with_a_gap": 100.0}, "partly_crystallised": false, "strongest_bragg_peak_of_the_cations": 0.285, "closest_pair_across_without_hydrogen": {"atoms": "Se–O", "angstrom": 3.02}, "hydrogens_on_no_anion": 0, "quench_ps": 15.3, "structure_from_learned_potential": {"lattice_angstrom": [[11.424, 0.0, 0.0], [-5.712, 9.894, 0.0], [0.0, 0.0, 26.478]], "sites_fractional": [["W", 0.1541, 0.6697, 0.0574], ["Se", 0.8216, 0.3367, 0.9942], ["Se", 0.8215, 0.3368, 0.1189], ["W", 0.3212, 0.0044, 0.0579], ["Se", 0.9887, 0.6709, 0.9944], ["Se", 0.9868, 0.669, 0.1201], ["W", 0.1539, 0.1694, 0.0573], ["Se", 0.823, 0.8377, 0.994], ["Se", 0.8207, 0.8367, 0.1202], ["W", 0.3205, 0.5028, 0.0572], ["Se", 0.9884, 0.1697, 0.9942], ["Se", 0.9879, 0.17, 0.1202], ["W", 0.4889, 0.8375, 0.0574], ["Se", 0.1545, 0.5035, 0.9946], ["Se", 0.1545, 0.5031, 0.12], ["W", 0.488, 0.3373, 0.0566], ["Se", 0.1542, 0.0024, 0.9953], ["Se", 0.1542, 0.0037, 0.1207], ["W", 0.6559, 0.6714, 0.0566], ["Se", 0.3202, 0.336, 0.9944], ["Se", 0.3215, 0.3369, 0.1197], ["W", 0.8217, 0.0034, 0.0571], ["Se", 0.4883, 0.6698, 0.995], ["Se", 0.4882, 0.6699, 0.1197], ["W", 0.6545, 0.1696, 0.0569], ["Se", 0.3212, 0.8383, 0.9954], ["Se", 0.3215, 0.8367, 0.1201], ["W", 0.821, 0.5042, 0.0566], ["Se", 0.4873, 0.1696, 0.9944], ["Se", 0.4894, 0.1721, 0.1198], ["W", 0.9875, 0.8366, 0.0577], ["Se", 0.6545, 0.5035, 0.9935], ["Se", 0.6539, 0.5048, 0.1186], ["W", 0.9885, 0.3363, 0.057], ["Se", 0.6549, 0.0031, 0.9943], ["Se", 0.6551, 0.0039, 0.12], ["Ca", 0.1263, 0.0856, 0.6971], ["O", 0.1165, 0.6752, 0.6557], ["Ti", 0.9858, 0.896, 0.4124], ["Ti", 0.5869, 0.8733, 0.4759], ["O", 0.9026, 0.4792, 0.2909], ["Ti", 0.2058, 0.1883, 0.3728], ["O", 0.0768, 0.8936, 0.6395], ["Ca", 0.4993, 0.1341, 0.3232], ["O", 0.5686, 0.7794, 0.8087], ["Ca", 0.9525, 0.2097, 0.4482], ["Ca", 0.4021, 0.5169, 0.6741], ["O", 0.9202, 0.1125, 0.2597], ["O", 0.6315, 0.2783, 0.6895], ["O", 0.8055, 0.6756, 0.8176], ["O", 0.0262, 0.2495, 0.5289], ["Ti", 0.6973, 0.7431, 0.3269], ["O", 0.7897, 0.4725, 0.4063], ["O", 0.2674, 0.1675, 0.7798], ["Ti", 0.2387, 0.721, 0.5074], ["Ca", 0.3839, 0.5891, 0.4179], ["O", 0.064, 0.0089, 0.3276], ["O", 0.7393, 0.0211, 0.4435], ["O", 0.717, 0.9439, 0.7366], ["Ti", 0.2013, 0.7646, 0.3784], ["O", 0.2464, 0.6765, 0.8022], ["O", 0.7844, 0.935, 0.3444], ["O", 0.7475, 0.5775, 0.4873], ["O", 0.2511, 0.8774, 0.5258], ["Ca", 0.8127, 0.0799, 0.5756], ["Ca", 0.0127, 0.849, 0.8063], ["O", 0.7167, 0.434, 0.2161], ["O", 0.5779, 0.5888, 0.3655], ["O", 0.6392, 0.7045, 0.4521], ["Ca", 0.0714, 0.9116, 0.5514], ["Ti", 0.283, 0.6864, 0.6357], ["O", 0.6932, 0.8705, 0.5284], ["Ti", 0.4621, 0.2271, 0.6678], ["O", 0.4054, 0.6942, 0.4949], ["O", 0.823, 0.608, 0.7227], ["O", 0.4752, 0.2456, 0.6018], ["O", 0.3267, 0.6759, 0.8971], ["O", 0.3309, 0.0559, 0.6865], ["Ti", 0.7637, 0.2962, 0.641], ["Ca", 0.561, 0.9373, 0.6761], ["O", 0.4571, 0.9367, 0.8396], ["O", 0.52, 0.9718, 0.4989], ["O", 0.4798, 0.5302, 0.7568], ["O", 0.9171, 0.2879, 0.6121], ["Ca", 0.3683, 0.0075, 0.4486], ["Ti", 0.1984, 0.8665, 0.6714], ["O", 0.2257, 0.122, 0.8905], ["O", 0.2858, 0.6577, 0.3473], ["Ca", 0.3753, 0.5763, 0.8252], ["O", 0.8777, 0.3233, 0.699], ["O", 0.1551, 0.8375, 0.7377], ["Ti", 0.7827, 0.5314, 0.7832], ["O", 0.3381, 0.9044, 0.3396], ["O", 0.1549, 0.3485, 0.8375], ["O", 0.3898, 0.3183, 0.6993], ["O", 0.3495, 0.8719, 0.6287], ["O", 0.0235, 0.0757, 0.4065], ["O", 0.6079, 0.3714, 0.3149], ["O", 0.8353, 0.7429, 0.3841], ["Ti", 0.6988, 0.0345, 0.3762], ["O", 0.1333, 0.8808, 0.4064], ["O", 0.3648, 0.4288, 0.4918], ["O", 0.0554, 0.4248, 0.42], ["O", 0.1134, 0.2613, 0.3358], ["O", 0.822, 0.3391, 0.475], ["O", 0.5914, 0.0014, 0.3181], ["O", 0.5485, 0.7453, 0.2984], ["O", 0.3846, 0.3727, 0.8372], ["O", 0.4143, 0.4617, 0.288], ["Ti", 0.6566, 0.7509, 0.608], ["Ti", 0.0191, 0.3, 0.6708], ["O", 0.5779, 0.6049, 0.5502], ["O", 0.1638, 0.4616, 0.675], ["O", 0.6532, 0.1262, 0.613], ["O", 0.9381, 0.9296, 0.7444], ["Ca", 0.4541, 0.0471, 0.569], ["O", 0.8609, 0.1841, 0.3605], ["Ti", 0.2151, 0.2175, 0.8373], ["Ti", 0.6044, 0.9477, 0.798], ["Ti", 0.4011, 0.5717, 0.5482], ["O", 0.2001, 0.1326, 0.5453], ["Ti", 0.756, 0.7423, 0.5093], ["O", 0.2751, 0.1475, 0.4351], ["O", 0.2196, 0.607, 0.5632], ["Ca", 0.6974, 0.7325, 0.7473], ["O", 0.7221, 0.9157, 0.6317], ["Ca", 0.0884, 0.5864, 0.7399], ["O", 0.1945, 0.8749, 0.8513], ["O", 0.0525, 0.6109, 0.4917], ["Ti", 0.4554, 0.8176, 0.3337], ["O", 0.604, 0.3661, 0.7837], ["Ti", 0.9623, 0.5067, 0.4354], ["Ti", 0.8859, 0.0481, 0.7648], ["O", 0.5443, 0.0294, 0.7498], ["Ti", 0.447, 0.3654, 0.7721], ["Ti", 0.7014, 0.5892, 0.4202], ["Ca", 0.9858, 0.4391, 0.5516], ["Ti", 0.4703, 0.3987, 0.3392], ["Ti", 0.3982, 0.3129, 0.4579], ["O", 0.5301, 0.8396, 0.3966], ["O", 0.0097, 0.193, 0.7281], ["Ti", 0.7661, 0.499, 0.2802], ["O", 0.3717, 0.7048, 0.6918], ["Ca", 0.8779, 0.6619, 0.6451], ["O", 0.5214, 0.2566, 0.4904], ["O", 0.7644, 0.6701, 0.2847], ["Ti", 0.6661, 0.307, 0.4406], ["Ti", 0.1605, 0.2515, 0.5685], ["Ti", 0.293, 0.7907, 0.8531], ["O", 0.0047, 0.0635, 0.8289], ["O", 0.3447, 0.2049, 0.3324], ["O", 0.8991, 0.472, 0.7916], ["O", 0.8261, 0.762, 0.576], ["O", 0.0356, 0.6157, 0.3768], ["O", 0.5531, 0.3946, 0.415], ["O", 0.4592, 0.6943, 0.6037], ["O", 0.778, 0.0917, 0.813], ["O", 0.0749, 0.1862, 0.6304], ["Ca", 0.3486, 0.0081, 0.7776], ["Ti", 0.9508, 0.1011, 0.3263], ["Ca", 0.6211, 0.4279, 0.5558], ["O", 0.2801, 0.7717, 0.4375], ["O", 0.3085, 0.4211, 0.5888], ["O", 0.3284, 0.3688, 0.3937], ["O", 0.6439, 0.6479, 0.6598], ["Ca", 0.061, 0.4462, 0.3331], ["O", 0.8014, 0.4457, 0.602], ["O", 0.9299, 0.8607, 0.4792], ["O", 0.601, 0.1551, 0.402], ["Ca", 0.7324, 0.2497, 0.7651], ["H", 0.0946, 0.9905, 0.2963], ["H", 0.7748, 0.4107, 0.1974], ["H", 0.8307, 0.0634, 0.2457], ["H", 0.4493, 0.5587, 0.2836], ["H", 0.958, 0.0693, 0.8583], ["H", 0.3939, 0.7155, 0.9233], ["H", 0.221, 0.035, 0.884], ["H", 0.0613, 0.3224, 0.8341]]}, "structure_after_r2scan": {"lattice_angstrom": [[11.424, 0.0, 0.0], [-5.712, 9.894, 0.0], [0.0, 0.0, 26.478]], "sites_fractional": [["W", 0.1294, 0.6555, 0.053], ["Se", 0.7965, 0.3226, 0.9896], ["Se", 0.7971, 0.3222, 0.1149], ["W", 0.2966, 0.9906, 0.0534], ["Se", 0.9634, 0.6565, 0.9898], ["Se", 0.9626, 0.6551, 0.1162], ["W", 0.13, 0.1558, 0.0528], ["Se", 0.7979, 0.8232, 0.9899], ["Se", 0.7964, 0.8231, 0.1162], ["W", 0.2959, 0.489, 0.053], ["Se", 0.9637, 0.1558, 0.9894], ["Se", 0.9635, 0.1562, 0.1158], ["W", 0.4636, 0.8233, 0.0531], ["Se", 0.1298, 0.4894, 0.9896], ["Se", 0.1296, 0.489, 0.1161], ["W", 0.4633, 0.3235, 0.0524], ["Se", 0.129, 0.988, 0.9905], ["Se", 0.1298, 0.99, 0.1165], ["W", 0.631, 0.6563, 0.0528], ["Se", 0.296, 0.323, 0.9895], ["Se", 0.2967, 0.3227, 0.1159], ["W", 0.7967, 0.9896, 0.0528], ["Se", 0.4644, 0.6558, 0.9908], ["Se", 0.4636, 0.656, 0.116], ["W", 0.6292, 0.1555, 0.0526], ["Se", 0.296, 0.8245, 0.9907], ["Se", 0.2964, 0.8228, 0.1161], ["W", 0.796, 0.4897, 0.0526], ["Se", 0.4625, 0.156, 0.9895], ["Se", 0.4642, 0.1578, 0.116], ["W", 0.9633, 0.8225, 0.0535], ["Se", 0.6301, 0.4899, 0.9892], ["Se", 0.6292, 0.4898, 0.1155], ["W", 0.9641, 0.3227, 0.0525], ["Se", 0.6297, 0.9891, 0.9896], ["Se", 0.6302, 0.9898, 0.116], ["Ca", 0.1289, 0.0774, 0.7], ["O", 0.1281, 0.6787, 0.6646], ["Ti", 0.9972, 0.9039, 0.4118], ["Ti", 0.5932, 0.8841, 0.4791], ["O", 0.9155, 0.4897, 0.2932], ["Ti", 0.2167, 0.1968, 0.3725], ["O", 0.0845, 0.8914, 0.6381], ["Ca", 0.5061, 0.1357, 0.3225], ["O", 0.5602, 0.7791, 0.8087], ["Ca", 0.962, 0.2113, 0.451], ["Ca", 0.4123, 0.5141, 0.6723], ["O", 0.9238, 0.1047, 0.261], ["O", 0.6492, 0.2958, 0.6924], ["O", 0.7934, 0.6747, 0.8153], ["O", 0.0319, 0.2505, 0.532], ["Ti", 0.71, 0.7492, 0.3273], ["O", 0.8022, 0.4737, 0.4063], ["O", 0.2636, 0.1737, 0.7793], ["Ti", 0.2512, 0.7272, 0.511], ["Ca", 0.4106, 0.5994, 0.4192], ["O", 0.0703, 0.0084, 0.3307], ["O", 0.7467, 0.0298, 0.4467], ["O", 0.7131, 0.9488, 0.7379], ["Ti", 0.217, 0.7738, 0.3821], ["O", 0.2281, 0.6787, 0.7983], ["O", 0.7951, 0.9382, 0.3482], ["O", 0.7635, 0.5837, 0.4865], ["O", 0.2583, 0.8822, 0.5295], ["Ca", 0.8011, 0.08, 0.5751], ["Ca", 0.007, 0.8449, 0.8041], ["O", 0.7392, 0.4517, 0.2142], ["O", 0.5912, 0.5935, 0.3651], ["O", 0.6467, 0.7014, 0.452], ["Ca", 0.0739, 0.9087, 0.5517], ["Ti", 0.2893, 0.6806, 0.6415], ["O", 0.7006, 0.8721, 0.5287], ["Ti", 0.4788, 0.2391, 0.6681], ["O", 0.4162, 0.702, 0.497], ["O", 0.87, 0.6062, 0.728], ["O", 0.4952, 0.268, 0.6025], ["O", 0.3079, 0.6675, 0.8927], ["O", 0.3542, 0.0625, 0.6769], ["Ti", 0.777, 0.3061, 0.6445], ["Ca", 0.5629, 0.9407, 0.6782], ["O", 0.4468, 0.9328, 0.8392], ["O", 0.533, 0.9839, 0.5064], ["O", 0.4765, 0.5326, 0.7557], ["O", 0.9219, 0.2838, 0.6153], ["Ca", 0.3739, 0.0186, 0.4558], ["Ti", 0.2075, 0.87, 0.6721], ["O", 0.2266, 0.1257, 0.8881], ["O", 0.299, 0.6639, 0.3529], ["Ca", 0.3596, 0.5766, 0.8213], ["O", 0.8959, 0.3397, 0.7027], ["O", 0.1656, 0.8807, 0.7369], ["Ti", 0.7784, 0.5283, 0.7856], ["O", 0.3476, 0.9069, 0.3398], ["O", 0.1446, 0.3502, 0.8355], ["O", 0.3949, 0.3181, 0.7003], ["O", 0.3564, 0.8642, 0.6303], ["O", 0.0371, 0.0854, 0.4081], ["O", 0.62, 0.3756, 0.3131], ["O", 0.8476, 0.746, 0.3842], ["Ti", 0.7062, 0.0432, 0.379], ["O", 0.1451, 0.89, 0.4091], ["O", 0.3806, 0.4427, 0.489], ["O", 0.0562, 0.4218, 0.421], ["O", 0.1215, 0.2646, 0.3356], ["O", 0.8284, 0.3455, 0.4789], ["O", 0.6021, 0.0064, 0.3201], ["O", 0.5581, 0.7502, 0.3006], ["O", 0.3769, 0.3786, 0.8368], ["O", 0.4314, 0.471, 0.2864], ["Ti", 0.6651, 0.7503, 0.6091], ["Ti", 0.03, 0.3024, 0.6721], ["O", 0.5891, 0.6061, 0.5509], ["O", 0.1764, 0.4648, 0.6713], ["O", 0.6571, 0.135, 0.6176], ["O", 0.9276, 0.9249, 0.744], ["Ca", 0.4499, 0.0515, 0.5772], ["O", 0.8704, 0.1871, 0.3621], ["Ti", 0.2099, 0.2223, 0.8371], ["Ti", 0.5998, 0.9497, 0.8], ["Ti", 0.4112, 0.5727, 0.5482], ["O", 0.2065, 0.1295, 0.5471], ["Ti", 0.765, 0.7456, 0.5091], ["O", 0.2884, 0.1582, 0.435], ["O", 0.2302, 0.612, 0.5662], ["Ca", 0.6849, 0.7361, 0.7506], ["O", 0.7218, 0.9156, 0.6311], ["Ca", 0.0507, 0.5628, 0.7422], ["O", 0.1859, 0.8787, 0.851], ["O", 0.067, 0.6131, 0.494], ["Ti", 0.4668, 0.8231, 0.336], ["O", 0.5979, 0.3667, 0.7838], ["Ti", 0.9723, 0.511, 0.4374], ["Ti", 0.8837, 0.048, 0.7658], ["O", 0.5456, 0.0378, 0.7521], ["Ti", 0.4418, 0.3679, 0.7729], ["Ti", 0.7142, 0.5937, 0.4193], ["Ca", 0.0001, 0.4419, 0.5549], ["Ti", 0.4826, 0.403, 0.3374], ["Ti", 0.4129, 0.3237, 0.4564], ["O", 0.5418, 0.8474, 0.3992], ["O", 0.0105, 0.1914, 0.729], ["Ti", 0.7791, 0.5072, 0.2793], ["O", 0.3931, 0.7069, 0.6938], ["Ca", 0.8856, 0.6685, 0.6493], ["O", 0.5322, 0.2658, 0.4897], ["O", 0.7781, 0.6782, 0.2851], ["Ti", 0.6777, 0.3124, 0.4411], ["Ti", 0.1655, 0.2476, 0.5707], ["Ti", 0.2785, 0.7886, 0.8508], ["O", 0.0008, 0.0611, 0.8287], ["O", 0.3555, 0.2111, 0.3317], ["O", 0.8808, 0.4599, 0.8044], ["O", 0.8344, 0.7624, 0.5758], ["O", 0.051, 0.6243, 0.3807], ["O", 0.5665, 0.399, 0.413], ["O", 0.4679, 0.6853, 0.6061], ["O", 0.7747, 0.0897, 0.8155], ["O", 0.0892, 0.1902, 0.6339], ["Ca", 0.3544, 0.0237, 0.7822], ["Ti", 0.957, 0.1027, 0.3276], ["Ca", 0.6452, 0.437, 0.5548], ["O", 0.2983, 0.7915, 0.4415], ["O", 0.3151, 0.4182, 0.5862], ["O", 0.3423, 0.3773, 0.3922], ["O", 0.663, 0.6524, 0.6623], ["Ca", 0.0748, 0.456, 0.3351], ["O", 0.821, 0.4552, 0.6044], ["O", 0.9368, 0.8667, 0.4787], ["O", 0.6127, 0.1584, 0.4026], ["Ca", 0.7354, 0.2505, 0.7678], ["H", 0.0953, 0.9797, 0.3003], ["H", 0.7915, 0.4189, 0.1968], ["H", 0.8391, 0.0514, 0.2437], ["H", 0.4636, 0.5678, 0.283], ["H", 0.9518, 0.064, 0.858], ["H", 0.3721, 0.7029, 0.92], ["H", 0.2081, 0.0325, 0.8825], ["H", 0.0512, 0.3249, 0.8401]]}, "definitions": "The barrier for holes is the channel's valence edge less the insulator's, and that for electrons is the insulator's conduction edge less the channel's. By our own rule, the glass's valence edge passes over one filled level for every 20 anions, which in oxides usually puts it 0.2 to 0.7 eV under the highest, and with nitrogen can put it further. Its conduction edge passes over up to as many empty levels that are spread over fewer than ten atoms.", "run_times": ["r²SCAN and HSE06 on the channel in our DFT code, 2 runs (3 to 12 atoms): 24 to 45 s each on 16 vCPUs (AMD EPYC, Intel Xeon).", "melt, quench and vibrations of the glass with PET-MAD, 6 runs (104 atoms): 1,650 to 1,858 s each on 4 vCPUs (AMD EPYC).", "r²SCAN relaxation of the glass in our DFT code, 6 runs (104 atoms): 216 to 1,390 s each on 16 vCPUs (AMD EPYC, Intel Xeon).", "levels of the glass in our DFT code, once with HSE06 and twice with dielectric-dependent PBE0, 6 runs (104 atoms): 281 to 527 s each on 16 vCPUs (AMD EPYC, Intel Xeon).", "melt and quench of the film with PET-MAD, 16 runs (142 atoms): 1,912 to 2,545 s each on 4 vCPUs (AMD EPYC).", "relaxation of the sheet on the film with PET-MAD and D3, 16 runs (178 atoms): 501 to 804 s each on 4 vCPUs (AMD EPYC).", "r²SCAN+rVV10 relaxation of the stack in our DFT code, 16 runs (178 atoms): 92 to 715 s each on 16 vCPUs (AMD EPYC, Intel Xeon)."]}